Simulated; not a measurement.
{"formula": "SrLa2P", "space_group": "R3m", "property": "optical response and colour of a metal", "method": {"name": "r²SCAN+rVV10", "program": "dft", "known_error": "In our tests on 21 metals, its reflectance near 633 nm missed the measured one by 4 percentage points in the median, but by 19 to 28 in copper, TiN and AuAl₂, and in an earlier test by 38 in VN."}, "notes": ["The spectrum is that of independent particles, without local fields or spin–orbit coupling. The free electrons' damping isn't calculated, but taken as 0.1 eV. The transitions between bands are smeared by 0.1 eV, and their lifetimes, which would smooth peaks and dips, are left out.", "A reflectance is a flat surface's at normal incidence, and the colour is that of its mirror reflection in daylight. They and ε are means over polarisations. The film is free-standing and has that mean ε, and the sunlight is AM1.5G. The sphere is far smaller than the wavelength, and a value for a range is a mean over photon energy.", "These are the figures of the magnetic order that is given, and can change much with that order. The plasma energy and colour can be far off if the moments are false. r²SCAN+rVV10 misplaces the f levels of La, so the transitions from or to them are unreliable.", "The lowest plasmon is taken as the first energy at which ε₁ rises through zero with an ε₂ under 2, or under 5 if that zero is sharp. The strongest peak of energy loss can lie far higher. Over 8 eV ε₁ often grazes zero, so the plasmon can be many eV wide, and another zero could have counted. Its energy hasn't been tested against measurement.", "The remaining notes are on the crystal's structure and ground state.", "r²SCAN+rVV10 can give a metal moments that are too large, or that the real one lacks, and can choose the wrong order."], "structure": {"cell": {"a": 4.165, "c": 31.12}, "sites": [["Sr", "3a", 0, 0, 0], ["La", "3a", 0, 0, 0.2191], ["La", "3a", 0, 0, 0.4463], ["P", "3a", 0, 0, 0.8325]], "relaxed_in": "r²SCAN+rVV10", "starting_structure": "a calculated one from the Alexandria database"}, "values": {"unscreened_plasma_energy_of_free_electrons_eV": 1.33, "least_unscreened_plasma_energy_over_polarisations_eV": 1.27, "polarisation_of_plasmon_and_onset": "none, as they are those of the mean ε", "lowest_plasmon_eV": 10.78, "interband_onset_eV": null, "reflectance_percent": {"450 nm": 25, "550 nm": 35, "633 nm": 43, "650 nm": 44}, "permittivity_at_633_nm": {"ε1": -1.3, "ε2": 8.1}, "interband_ε2": {"0.5 eV": 32, "0.75 eV": 41, "1 eV": 24, "1.25 eV": 19, "1.5 eV": 13, "2 eV": 7.7, "3 eV": 5.9, "5 eV": 4.9}, "plasmonic_quality_−ε1/ε2_at_633_nm": 0.16, "colour_CIELAB": {"L*": 66, "a*": 4, "b*": 12, "C*": 13}, "sunlight_absorbed_by_an_opaque_piece_percent": 55, "daylight_through_a_10_nm_film_percent": 53, "width_of_hyperbolic_range_eV": 0.0, "absorption_of_a_small_sphere_in_water_um2_per_um3": {"400 to 700 nm": 27, "700 to 1350 nm": 9.4}, "mean_interband_ε2_from_800_to_2500_nm": 26}, "ground_state": {"method": "r²SCAN+rVV10", "program": "dft", "energy_above_hull_meV_per_atom": 55, "magnetic_order": "ferromagnetic"}, "notes_on_the_results": {"notes": ["The free electrons' plasma energy is 1.33 eV (1.4 across c and 1.3 along c). The mean ε₁ first rises through zero at 0.18 eV, but with an ε₂ of 28 that is too damped to count as a plasmon. The lowest zero that is sharp, or has little loss, is the plasmon at 10.78 eV. By axis, the lowest plasmons are: none under 8 eV (a zero at 0.18 eV is too damped) across c and 7.32 eV (a zero at 0.18 eV is too damped) along c.", "Up to 8 eV, the mean ε₂ of the transitions between bands has local peaks of 44 at 0.7 eV and 7.0 at 3.7 eV. It is already over 1 at 0.3 eV, the lowest energy that is looked at, so no onset is given. A clear window, in which it stays under 1 just above the plasmon, is looked for only where the plasmon lies under 5 eV.", "At 633 nm, depending on the polarisation, it reflects 44% across c and 39% along c, a contrast of 5 points.", "Between 0.5 and 5 eV, a small sphere of it in water absorbs with its most prominent peak at 2.68 eV, where its cross-section for each volume is 31 μm² per μm³ and ε is −0.49 + 5.1i for the polarisation that absorbs most. By 5 eV that cross-section has risen further, to 83. The sphere's plasmon needs ε₁ near −3.5 and a small ε₂.", "From 2.21 eV to 2.76 eV, ε₁ is negative for one polarisation and positive for another, and that is the widest of several such stretches. But to count as hyperbolic it has to be larger in size than ε₂ in both, and no such range is 0.05 eV wide. Within that stretch it comes nearest at 2.33 eV, where ε is 0.79 + 5.6i across c and −0.99 + 7.0i along c."]}, "run_times": {"this_property": ["r²SCAN+rVV10 single point with independent-particle optics (4 atoms, 1,728 k-points, 90 bands, k·p interpolation between the k-points, spin-polarised): 93 s on 16 vCPUs (AMD EPYC)."]}}